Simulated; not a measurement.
{"formula": "TiNb5Ir2", "space_group": "P-4m2", "property": "phonon-limited electrical resistivity", "method": {"name": "Harmonic phonons and their coupling to the electrons by linear response in PBEsol, with spin–orbit coupling, and then the Boltzmann equation, whose result our own script scales to the converged plasma energy", "program": "dft", "known_error": "In our tests on 16 heavy metals it gave 0.6 to 1.3 times the measured resistivities, and typically 0.85 times."}, "notes": ["Its metals are perfectly ordered here, and a real alloy of them may not be. The resistivity is the ordered model's. Scattering by disorder is left out, and can far outweigh the phonons', so the disordered alloy's may be many times higher.", "The mesh of phonons stands for a supercell 15 Å wide. The electrons' smearing of 0.4 eV, with which the phonons were calculated, can hide a weak charge-density wave. For the sums over the Fermi surface, the phonons and their coupling were interpolated onto a much denser mesh.", "The resistivity that is given without an axis is the inverse of the conductivity's mean over directions, the mean free path is a mean too, and the plasma energy a root mean square.", "In our tests on 19 superconductors, which were without spin–orbit coupling, λ in PBEsol missed the value inferred from experiment by a factor of 1.4 on average.", "It's in PBEsol since we don't run r²SCAN's linear response with spin–orbit coupling."], "caution": "Some of these results are doubtful; see the notes after them.", "values": {"resistivity_300K_microohm_cm": 26, "resistivity_by_axis_300K_microohm_cm": {"a": 27, "c": 24}, "resistivity_rise_300K_percent_per_K": 0.37, "resistivity_77K_microohm_cm": 3.4, "resistivity_of_8nm_wire_along_best_of_three_axes_300K_microohm_cm": 33, "current_weighted_mean_free_path_300K_nm": 5.6, "drude_lifetime_300K_fs": 12, "electronic_thermal_conductivity_by_wiedemann_franz_300K_W_per_m_K": 28, "plasma_energy_eV": 4.0, "plasma_energy_by_axis_eV": {"a": 4.0, "c": 4.1}, "root_mean_square_fermi_speed_1e6_m_per_s": 0.42, "states_of_both_spins_at_fermi_level_per_eV_per_atom": 0.57, "electron_phonon_coupling_lambda": 0.35, "transport_electron_phonon_coupling": 0.36, "phonon_energy_below_which_half_of_the_transport_coupling_lies_meV": 20, "phonon_energy_below_which_half_of_the_resistivity_at_77K_lies_meV": 18}, "structure": {"cell": {"a": 5.129, "c": 5.108}, "sites": [["Ti", "1a", 0, 0, 0], ["Nb", "1d", 0, 0, 0.5], ["Nb", "4k", 0.2494, 0.5, 0.2464], ["Ir", "2g", 0, 0.5, 0.7494]], "relaxed_in": "r²SCAN", "starting_structure": "a calculated one from the Open Quantum Materials Database"}, "ground_state": {"method": "r²SCAN", "program": "dft", "energy_above_hull_meV_per_atom": 0, "magnetic_order": "none"}, "notes_on_the_results": {"notes": ["The values aren't for the structure given, but for the one to which it relaxes again in PBEsol without spin–orbit coupling, where its volume is 2.1% smaller.", "In μΩ cm, the resistivity is 1207 times the transport coupling, λ_tr, over the square of the plasma energy in eV, times 0.94 for how fully 300 K excites the phonons, and times 1.03 for the rest: the current favours the states that scatter least, and the bands change within kT of the Fermi level. The rise with temperature and the value at 77 K are by Ziman's formula, which at 77 K lay 10 to 80% above the full Boltzmann equation in our tests.", "The wire is a square one along c, the best of three directions at right angles, whose walls scatter every electron diffusely. Wires in other directions may differ: in our two tests on cubic metals, they gave up to 7% more in NiAl, and about twice as much in ReO₃.", "The mean free path isn't scaled to the converged plasma energy, and its convergence with the mesh for the Fermi surface wasn't checked. With an eighth of the points on the mesh for the Fermi surface, the resistivity comes out within 1%, and the wire's differs by 1%. The full mesh's density of states is within 3% of the converged one. The phonons' own mesh wasn't refined. The phonons were calculated directly at none of the wavevectors that would double the primitive cell, so an instability there could be missed."]}, "run_times": {"this_property": ["PBEsol single point, 2 runs (8 atoms): 4 s (5×5×5 k-mesh) and 20 s (686 k-points) on 4 vCPUs (Intel Xeon).", "PBEsol relaxation (8 atoms, 250 k-points, 5 steps): 11 s on 4 vCPUs (Intel Xeon).", "PBEsol+SOC DFPT electron–phonon coupling with its ground state, Boltzmann resistivity and Eliashberg equations (8 atoms, 6×6×6 k-mesh, 3×3×3 q-mesh, 16×16×16 fine k- and q-mesh): 43 min on 60 vCPUs (Intel Xeon).", "Together these used 43 vCPU-hours."]}}